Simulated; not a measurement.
{"material": "amorphous SiO₂/largely crystalline HfO₂ with an oxide layer of 50% Dy and 50% Ga", "family": "dipole layers between amorphous silica and largely crystalline hafnia", "design": {"dopant": "Ga", "codopant": "Dy", "share": 50}, "added_cations_1e14_per_cm2": {"Dy": 3.63, "Ga": 3.63}, "method": "Learned potentials made this structure. NEP89 quenched the two films, and PET-MAD relaxed them, and then, with every mass set to 25 u, melted the middle of the stack at 5000 K, held it at 3200 K for 4.5 ps, cooled it to 1400 K in 9 ps and then to 100 K, and relaxed it. r²SCAN in our DFT code at 500 eV (PAW, Γ point, dipole correction) then relaxed it for up to 12 steps, towards 0.12 eV/Å. Atoms tagged 0 stayed where the potentials put them, and those tagged 2 moved as one body. The undoped stacks' and crystalline oxides' values were calculated beforehand in our DFT code, with the same PAW files. A threshold shift is the vacuum step of a blank, which is the same stack with a layer of HfO₂, less this stack's. The learned potential is poor for open 4f shells, so it melted Y in place of Dy, and only the DFT relaxation tells the two apart. There Dy is trivalent, with its 4f electrons held in the core, so their levels are left out of the gap.", "check_against_measurements": "This method missed its check: for six elements, differences between mean shifts were 0.32 V off, where 0.25 was allowed and predicting no change gives 0.44. That supports a large change's direction, and not its size. The other quantities are unchecked. Measured with Dy alone, in other stacks: about −0.25 V from a 1 nm cap, of which an unknown share reached the interface (Van Elshocht et al., Journal of Vacuum Science and Technology B 27, 209, 2009). No measured shift was compared for Ga.", "limits": "There is no silicon channel, gate metal or fixed charge, and the layer was put at the interface by hand. The potentials have no explicit long-range electrostatics. PET-MAD's energies favour large dipoles more than r²SCAN's do, so it probably exaggerates differences between layers. The slab's free faces can set its gap. The melt's height is fixed by an assumed volume for each oxide, which the added thickness mostly repeats.", "note": "This is one small glass. Its step scatters from glass to glass by 0.6 to 1.2 V, depending on the layer, so only the mean of many is a prediction. A state's shares are as our DFT code divides it among the atoms, and another division would give other shares.", "caution": "Some of these results are doubtful; see the notes after them.", "zero_of_the_shifts": "The blank only adds HfO₂ to HfO₂, which should shift nothing, yet its vacuum step lies 0.26 ± 0.05 V from that of the stack with no layer, for an unknown cause. So the zero of these shifts is unsure by about that much, and those from the blank were mostly more negative than the measured ones. This layer's mean shift is negative from the blank and positive from the stack with no layer, so the calculation doesn't show which way it moves a threshold.", "threshold_shift_of_all_cells_V": {"mean": -0.204, "standard_error": 0.069, "cells": 127, "mean_from_the_stack_with_no_layer": 0.061}, "r2SCAN": {"vacuum_step_hafnia_less_silica_eV": -1.831, "slab_gap_eV": 4.207, "highest_filled_state_shares": {"O": 0.95, "Si": 0.02, "Hf": 0.0, "Dy": 0.02, "Ga": 0.01}, "lowest_empty_state_shares": {"O": 0.53, "Si": 0.04, "Hf": 0.13, "Dy": 0.06, "Ga": 0.23}, "threshold_shift_V": 0.287, "largest_force_left_eV_per_angstrom": 0.535, "dopants": {"Dy": {"effective_coordination_number": 4.91, "oxygen_bond_angstrom": 2.255, "share_of_its_oxygens_on_Si": 0.41, "share_of_its_oxygens_on_Hf": 0.47}, "Ga": {"effective_coordination_number": 4.41, "oxygen_bond_angstrom": 1.9, "share_of_its_oxygens_on_Si": 0.44, "share_of_its_oxygens_on_Hf": 0.5}}, "Si_O_Si_bridges": 42, "oxygens_on_one_Si": 12, "O_O_bonds": 0}, "structure_from_the_learned_potentials": {"cell_angstrom": [10.5, 10.5, 29.0], "elements": "O Si Si Si O O O Si O O O O O O O Si O O Si Si O O Si O O Si O O Si O Si O Si O Si O O O Si O O O O O Si Si O O O Si O O O O Si O O Si O O O O O Si O Si O Si Si Si O O O O O Hf O Hf O O Hf Hf Hf Hf Hf O O O Hf O O O O Hf O Hf O O O O O O O O O O O O O Hf O Hf Hf O Hf Hf O O O O Hf Hf O O O Hf O O Hf O Hf Hf Hf O O O Hf O O O O Hf O O Dy O O O Dy Ga O O O O Dy O O O Ga O Ga Ga O Dy", "tags": "11101010011010101100010010001110100001111110111101101010100001010011101011112111111121212122222122121222122212212221111121112221112222112212212111111111111111111111", "positions_angstrom": [[10.208, 0.749, 12.057], [6.456, 9.298, 10.577], [4.046, 7.338, 14.915], [6.634, 8.382, 7.506], [4.855, 9.549, 10.916], [3.826, 2.789, 8.82], [7.138, 0.132, 11.303], [9.465, 2.589, 8.273], [0.504, 2.255, 7.809], [7.982, 4.412, 14.642], [10.359, 5.33, 14.801], [0.215, 10.23, 7.767], [7.413, 10.215, 13.95], [9.564, 5.928, 6.086], [3.704, 1.47, 11.064], [0.152, 10.073, 6.131], [0.846, 5.543, 9.962], [7.547, 5.365, 11.073], [8.408, 1.641, 5.836], [4.251, 2.934, 7.281], [5.741, 6.997, 7.507], [2.876, 10.156, 12.817], [5.97, 5.375, 7.428], [7.142, 5.053, 6.364], [6.999, 7.972, 11.374], [5.689, 0.572, 6.098], [8.088, 7.968, 6.962], [10.138, 7.206, 8.396], [0.017, 1.804, 10.904], [8.418, 6.665, 13.3], [6.132, 4.855, 10.451], [8.391, 1.663, 7.471], [3.958, 2.915, 10.408], [6.766, 9.087, 8.948], [2.854, 0.858, 6.144], [1.548, 0.157, 5.472], [4.211, 0.313, 5.428], [1.173, 1.0, 9.996], [0.217, 7.073, 9.927], [0.536, 3.24, 11.457], [5.483, 3.392, 10.792], [8.426, 6.603, 16.045], [1.284, 5.586, 12.438], [4.683, 4.481, 6.981], [8.823, 5.869, 14.666], [4.787, 5.725, 12.686], [8.59, 2.916, 16.659], [9.33, 2.209, 9.844], [3.076, 2.492, 6.219], [6.735, 3.657, 13.901], [9.428, 7.164, 10.949], [6.43, 4.784, 8.864], [1.12, 8.242, 10.556], [9.149, 4.119, 7.877], [8.073, 6.784, 11.684], [2.651, 0.53, 7.754], [4.972, 5.881, 11.079], [9.586, 7.378, 6.863], [9.504, 0.503, 5.438], [8.792, 3.213, 5.438], [6.974, 1.133, 5.248], [2.887, 4.029, 10.877], [6.045, 9.573, 6.593], [4.125, 0.153, 11.902], [5.433, 1.809, 7.135], [8.686, 4.574, 6.383], [5.193, 0.65, 13.028], [6.83, 0.677, 12.838], [1.388, 4.604, 11.178], [1.196, 0.878, 8.388], [7.157, 2.29, 13.185], [10.424, 8.464, 5.966], [6.494, 2.595, 18.053], [5.695, 3.519, 15.255], [1.527, 2.576, 20.105], [8.442, 6.62, 18.124], [10.205, 1.218, 21.937], [3.234, 3.905, 19.637], [4.972, 7.799, 19.995], [8.465, 5.138, 19.569], [4.85, 1.213, 18.198], [10.185, 3.947, 19.645], [10.205, 9.155, 19.594], [6.722, 9.196, 19.585], [6.705, 4.997, 23.325], [1.43, 5.096, 19.955], [4.956, 8.949, 23.69], [4.96, 2.597, 20.077], [4.956, 7.581, 22.22], [4.636, 6.173, 15.976], [3.2, 3.747, 21.74], [6.704, 6.465, 21.931], [10.208, 3.746, 21.743], [10.204, 4.996, 23.328], [3.202, 1.218, 21.934], [8.481, 1.26, 18.109], [4.952, 3.7, 23.69], [1.457, 8.946, 23.691], [3.167, 7.735, 18.114], [10.204, 6.466, 21.935], [4.896, 10.321, 19.719], [1.456, 3.699, 23.702], [1.454, 0.889, 23.752], [8.454, 0.892, 23.751], [10.348, 2.464, 18.273], [8.451, 6.144, 23.749], [6.712, 3.745, 21.742], [4.956, 0.89, 23.744], [5.019, 5.133, 19.76], [4.955, 2.331, 22.219], [6.712, 8.994, 21.736], [1.531, 1.239, 18.464], [1.454, 7.581, 22.217], [1.453, 6.142, 23.749], [8.455, 7.583, 22.217], [1.485, 6.464, 18.501], [3.206, 2.516, 18.133], [10.466, 5.117, 17.845], [10.426, 10.423, 17.949], [10.237, 7.677, 18.144], [10.204, 10.243, 23.323], [3.198, 9.158, 19.582], [1.482, 10.306, 19.915], [6.667, 5.198, 17.763], [3.206, 6.466, 21.935], [6.707, 10.246, 23.321], [10.207, 8.995, 21.736], [8.512, 10.352, 19.684], [6.695, 3.92, 19.649], [8.408, 7.833, 19.978], [1.454, 2.334, 22.226], [8.456, 2.335, 22.224], [3.204, 10.242, 23.321], [8.46, 3.7, 23.701], [1.206, 1.425, 16.224], [8.404, 2.617, 20.009], [3.203, 4.995, 23.326], [6.708, 1.217, 21.932], [3.658, 4.862, 13.485], [4.956, 6.143, 23.752], [8.458, 8.949, 23.693], [4.872, 6.514, 18.278], [3.204, 8.994, 21.735], [1.459, 7.79, 20.075], [6.536, 9.841, 15.852], [4.918, 0.853, 16.183], [3.068, 10.443, 17.862], [4.463, 8.797, 15.448], [0.847, 9.467, 12.352], [1.678, 5.547, 14.174], [6.686, 0.071, 18.007], [8.601, 0.238, 16.311], [4.815, 7.146, 13.465], [6.089, 4.817, 13.048], [0.205, 3.539, 16.27], [6.677, 7.828, 17.987], [0.863, 9.666, 14.731], [3.161, 5.261, 18.078], [10.38, 0.006, 15.978], [2.452, 7.123, 14.774], [4.022, 4.494, 15.308], [7.014, 3.766, 16.631], [2.229, 4.23, 15.477], [2.988, 10.488, 15.333]]}, "structure_after_r2SCAN": {"cell_angstrom": [10.5, 10.5, 29.0], "elements": "O Si Si Si O O O Si O O O O O O O Si O O Si Si O O Si O O Si O O Si O Si O Si O Si O O O Si O O O O O Si Si O O O Si O O O O Si O O Si O O O O O Si O Si O Si Si Si O O O O O Hf O Hf O O Hf Hf Hf Hf Hf O O O Hf O O O O Hf O Hf O O O O O O O O O O O O O Hf O Hf Hf O Hf Hf O O O O Hf Hf O O O Hf O O Hf O Hf Hf Hf O O O Hf O O O O Hf O O Dy O O O Dy Ga O O O O Dy O O O Ga O Ga Ga O Dy", "tags": "11101010011010101100010010001110100001111110111101101010100001010011101011112111111121212122222122121222122212212221111121112221112222112212212111111111111111111111", "positions_angstrom": [[10.281, 0.831, 12.098], [6.558, 9.136, 10.561], [4.141, 6.908, 14.983], [6.634, 8.382, 7.506], [4.956, 9.303, 10.882], [3.826, 2.789, 8.82], [7.194, -0.002, 11.229], [9.465, 2.589, 8.273], [0.504, 2.255, 7.809], [8.056, 4.071, 14.525], [10.523, 4.667, 14.437], [0.215, 10.23, 7.767], [7.594, 10.071, 13.805], [9.564, 5.928, 6.086], [3.909, 1.294, 10.931], [0.152, 10.073, 6.131], [1.065, 5.527, 9.89], [7.635, 5.217, 11.008], [8.408, 1.641, 5.836], [4.251, 2.934, 7.281], [5.741, 6.997, 7.507], [2.968, 10.012, 12.613], [5.97, 5.375, 7.428], [7.142, 5.053, 6.364], [7.177, 7.821, 11.328], [5.689, 0.572, 6.098], [8.088, 7.968, 6.962], [10.138, 7.206, 8.396], [0.047, 1.856, 10.909], [8.584, 6.343, 13.203], [6.189, 4.751, 10.442], [8.391, 1.663, 7.471], [4.071, 2.792, 10.385], [6.766, 9.087, 8.948], [2.854, 0.858, 6.144], [1.548, 0.157, 5.472], [4.211, 0.313, 5.428], [1.186, 1.007, 10.003], [0.345, 7.014, 9.85], [0.565, 3.315, 11.41], [5.597, 3.258, 10.758], [8.856, 6.207, 15.819], [1.634, 5.59, 12.39], [4.683, 4.481, 6.981], [9.071, 5.416, 14.452], [4.738, 5.448, 12.663], [8.855, 2.131, 16.163], [9.348, 2.219, 9.849], [3.076, 2.492, 6.219], [6.743, 3.464, 13.753], [9.62, 6.99, 10.949], [6.43, 4.784, 8.864], [1.228, 8.242, 10.356], [9.149, 4.119, 7.877], [8.234, 6.596, 11.615], [2.651, 0.53, 7.754], [4.994, 5.706, 11.071], [9.586, 7.378, 6.863], [9.504, 0.503, 5.438], [8.792, 3.213, 5.438], [6.974, 1.133, 5.248], [2.988, 3.844, 10.936], [6.045, 9.573, 6.593], [4.251, -0.031, 11.766], [5.433, 1.809, 7.135], [8.686, 4.574, 6.383], [5.262, 0.388, 12.994], [6.91, 0.525, 12.757], [1.549, 4.59, 11.131], [1.196, 0.878, 8.388], [7.163, 2.142, 12.958], [10.424, 8.464, 5.966], [6.924, 1.938, 17.732], [5.818, 3.113, 15.112], [1.935, 1.876, 19.702], [8.933, 5.902, 17.83], [10.663, 0.466, 21.539], [3.698, 3.2, 19.213], [5.458, 7.084, 19.658], [8.93, 4.404, 19.298], [5.267, 0.524, 17.929], [10.65, 3.205, 19.223], [10.72, 8.414, 19.19], [7.192, 8.504, 19.229], [7.163, 4.245, 22.928], [1.944, 4.379, 19.353], [5.414, 8.197, 23.292], [5.387, 1.867, 19.696], [5.414, 6.829, 21.822], [5.128, 5.794, 15.74], [3.659, 2.995, 21.342], [7.163, 5.713, 21.533], [10.666, 2.994, 21.345], [10.662, 4.244, 22.931], [3.661, 0.465, 21.537], [8.771, 0.645, 17.745], [5.41, 2.948, 23.292], [1.916, 8.194, 23.294], [3.673, 6.994, 17.802], [10.662, 5.713, 21.538], [5.364, 9.59, 19.433], [1.915, 2.947, 23.304], [1.912, 0.136, 23.354], [8.913, 0.14, 23.353], [10.711, 1.682, 17.855], [8.909, 5.392, 23.351], [7.17, 2.992, 21.345], [5.414, 0.138, 23.346], [5.444, 4.416, 19.398], [5.414, 1.579, 21.821], [7.17, 8.242, 21.339], [1.969, 0.511, 18.084], [1.912, 6.828, 21.819], [1.912, 5.39, 23.352], [8.914, 6.831, 21.82], [1.962, 5.782, 17.92], [3.621, 1.825, 17.743], [10.757, 4.366, 17.435], [11.17, 9.488, 17.508], [10.73, 6.904, 17.771], [10.663, 9.491, 22.925], [3.646, 8.456, 19.233], [1.934, 9.616, 19.612], [7.171, 4.539, 17.459], [3.665, 5.714, 21.537], [7.165, 9.494, 22.924], [10.665, 8.243, 21.338], [9.032, 9.622, 19.193], [7.164, 3.258, 19.304], [8.89, 7.111, 19.607], [1.912, 1.581, 21.828], [8.915, 1.583, 21.826], [3.662, 9.49, 22.924], [8.918, 2.948, 23.303], [1.639, 0.742, 15.858], [8.833, 1.88, 19.62], [3.662, 4.243, 22.929], [7.167, 0.465, 21.534], [3.785, 4.444, 13.531], [5.415, 5.39, 23.354], [8.916, 8.197, 23.295], [5.424, 5.867, 17.951], [3.662, 8.242, 21.337], [1.929, 7.037, 19.638], [6.895, 9.197, 15.584], [5.397, 0.306, 15.896], [3.569, 9.781, 17.601], [4.623, 8.386, 15.358], [0.913, 9.451, 12.111], [1.886, 5.079, 14.108], [7.063, -0.588, 17.693], [9.056, -0.57, 16.104], [4.476, 6.886, 13.354], [6.172, 4.748, 13.035], [0.443, 2.751, 15.815], [7.12, 7.167, 17.668], [1.138, 9.04, 14.269], [3.778, 4.472, 17.482], [10.824, -0.789, 15.688], [2.597, 6.392, 15.326], [4.148, 4.102, 15.483], [7.352, 3.11, 16.28], [2.366, 3.666, 15.351], [3.479, 10.211, 14.903]]}, "notes_on_the_results": {"known_limit": "Where our DFT code holds a lanthanide's 4f shell in the core, it uses pslibrary's PAW files with an added f projector. That projector was set by agreement with VASP, so a repeat in VASP isn't wholly independent. "}, "run_times": ["melt and quench of 2 cells with the learned potential PET-MAD, 64 runs (164 atoms): 2,379 to 7,115 s each on 4 vCPUs (AMD EPYC, Intel Xeon).", "r²SCAN relaxation in our DFT code, 128 runs (164 atoms): 133 to 1,207 s each on 16 vCPUs (AMD EPYC, Intel Xeon).", "HSE06 single point in our DFT code, 4 runs (164 atoms): 446 to 975 s each on 16 vCPUs (AMD EPYC, Intel Xeon)."]}